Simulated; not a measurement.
{"formula": "InCl3", "space_group": "C2/m", "property": "relaxed structure and ground state", "method": {"name": "revPBE", "program": "dft", "in_general": "The crystal is relaxed with density functional theory in a plane-wave PAW code, using revPBE, a GGA functional, with spin. DFT starts from a learned potential's guess (PET-MAD or PET-OMat) where that lies near the starting structure, and from the starting structure too where the guess goes far. A few collinear magnetic orders are tried wherever a moment survives, and the relaxation keeps the starting symmetry unless such an order lowers it. All this is at 0 K, for perfectly ordered crystals, without zero-point energy, spin–orbit coupling, a Hubbard U or long-range dispersion forces."}, "caution": "Some of these results are doubtful; see the notes after them.", "structure": {"cell": {"a": 6.692, "b": 11.591, "c": 8.328, "beta": 104.73}, "sites": [["In", "4g", 0, 0.1667, 0], ["Cl", "4i", 0.19, 0, 0.1827], ["Cl", "8j", 0.2584, 0.1839, 0.8173]], "relaxed_in": "revPBE", "starting_structure": "a calculated one from the Materials Cloud three-dimensional crystals database, as copied in the data set Massive Atomic Diversity", "before_relaxation": {"space_group": "C2/m", "cell": {"a": 6.454, "b": 11.174, "c": 6.597, "beta": 108.52}, "sites": [["In", "4g", 0, 0.1666, 0], ["Cl", "4i", 0.2167, 0, 0.2319], ["Cl", "8j", 0.2466, 0.1786, 0.7694]]}}, "values": {"volume_Å3_per_atom": 39.05, "density_g_per_cm3": 2.35, "formation_energy_eV_per_atom": -1.089, "band_gap_eV": 3.58, "least_direct_gap_eV": 3.62, "magnetic_order": "none"}, "notes_on_the_results": {"notes": ["Relaxed InCl₃: space group C2/m, 8 atoms in the primitive cell, 39.05 Å³ per atom, 2.35 g/cm³", "Neighbours: In has 6 Cl at 2.58 Å [InCl₆ octahedron, angles 83 to 96°]. Cl1 has 2 In at 2.58 Å (97° apart). Cl2 has 2 In at 2.58 Å (97° apart). The shortest In–In distance is 3.86 Å.", "The strongest bonds, judged by their lengths, form layers, and the shortest contact between those is Cl–Cl at 5.48 Å.", "DFT ends in this structure from a learned potential's guess, which lay near the starting structure.", "Formation energy: −1.089 eV per atom, from tetragonal In (space group I4/mmm) and Cl₂ molecules.", "Magnetism: no moments survive from a start with parallel spins.", "Band gap (revPBE): 3.58 eV, indirect, from a point near k = (0.17, 1, −0.17) to Γ. The least direct gap is 3.62 eV, at Γ. Here k is in the reciprocal axes of the conventional cell."], "on_the_method": {"caveats": ["Its layers, chains or molecules are all but unbound in this functional, so its volume probably depends on where the relaxation stopped."]}}, "run_times": {"this_calculation": ["revPBE single point (8 atoms, 36 k-points, spin-polarised): 8 s on 4 vCPUs (Intel Xeon).", "revPBE relaxation, 2 runs (8 atoms): 5 s (30 k-points, 2 steps) and 19 s (36 k-points, 14 steps) on 4 vCPUs (Intel Xeon).", "revPBE relaxation (8 atoms, 144 k-points, 2 steps): 5 s on 16 vCPUs (AMD EPYC).", "revPBE single point with band energies, 3 runs (8 atoms, 30 k-points): from 11 s (bands at 39 k-points) to 15 s (bands at 77 k-points) on 4 vCPUs (Intel Xeon), summing to 37 s.", "Together these used 5.9 vCPU-minutes."]}}